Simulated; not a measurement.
{"formula": "SrMg30MnO32", "space_group": "P4/mmm", "property": "magnetic ground state among collinear orders", "method": {"name": "r²SCAN+U (U = 1.7 eV on Mn)", "program": "dft", "known_error": "On oxides and halides with a U in our tests, it told rightly whether a magnet has a net moment or is an antiferromagnet in 158 of 184, missed measured ordered moments by 0.3 μB on average, and gave an order to 10 of 11 that really have none. Its competing phases and elements may have used any of our builds. Put on one zero, their energies agreed within 0.13 meV per atom in nine of ten, but about one magnetic run in fifty ended in another state."}, "notes": ["The moments are spins alone, and a site's is that within a sphere whose radius is about 0.4 of its atom's shortest bond.", "A label such as O2 counts that element's sites, in the structure's order.", "In our tests on oxides of divalent Mn or Ni, the gap in r²SCAN with a U was mostly too narrow, by up to 1.8 eV."], "caution": "Some of these results are doubtful; see the notes after them.", "values": {"magnetic_order": "ferromagnetic", "kind_of_order_is_decided_in_this_method": false, "net_moment_μB_per_formula_unit": 5.0, "magnetisation_T": 0.094, "site_moments_μB": {"Mn": 4.2, "O2": 0.04, "O6": 0.04}}, "structure": {"cell": {"a": 8.512, "c": 8.513}, "sites": [["Sr", "1a", 0, 0, 0], ["Mg", "1b", 0, 0, 0.5], ["Mg", "1d", 0.5, 0.5, 0.5], ["Mg", "2e", 0, 0.5, 0.5], ["Mg", "2f", 0, 0.5, 0], ["Mg", "4j", 0.2541, 0.2541, 0], ["Mg", "4k", 0.2505, 0.2505, 0.5], ["Mg", "8s", 0.2551, 0, 0.2552], ["Mg", "8t", 0.2495, 0.5, 0.2516], ["Mn", "1c", 0.5, 0.5, 0], ["O", "2g", 0, 0, 0.2705], ["O", "2h", 0.5, 0.5, 0.2575], ["O", "4i", 0, 0.5, 0.2547], ["O", "4l", 0.2699, 0, 0], ["O", "4m", 0.2535, 0, 0.5], ["O", "4n", 0.2469, 0.5, 0], ["O", "4o", 0.2501, 0.5, 0.5], ["O", "8r", 0.25, 0.25, 0.2498]], "relaxed_in": "r²SCAN+U (U = 1.7 eV on Mn)", "starting_structure": "a calculated one from the Materials Project"}, "ground_state": {"method": "r²SCAN+U", "program": "dft", "energy_above_hull_meV_per_atom": 47}, "notes_on_the_results": {"notes": ["The magnetic order is undecided, since the lowest states are too close to rank with confidence. One of them has opposed spins and no net moment, and the values are for another. The spins lie 8.5 Å or more apart and hardly couple, so they would be paramagnetic at all but the lowest temperatures.", "This is the lowest state found from six collinear starts. With the full k-points, and relaxed only where that promised a gain, the best other state, in which the share of Mn–Mn pairs that are opposed is all at 8.51 Å, lies within 0.1 meV per Mn of it. The gap depends on the order: in r²SCAN+U and on the same k-points, another state, with opposed spins and no net moment, has a gap that is 0.06 eV wider."]}}